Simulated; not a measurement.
{"formula": "Ba3GaGe3", "space_group": "Imm2", "property": "electric field gradients and quadrupole couplings", "method": {"name": "r²SCAN", "program": "dft", "known_error": "In our tests on 74 crystals, 83 quadrupole couplings of various elements lay typically 10% from the measured ones, and within 25% four times in five, though small ones can be far off."}, "notes": ["The gradients are for atoms at rest. Vzz is the tensor's principal value of largest size. A coupling is the size of eQVzz/h, for the isotope's tabulated quadrupole moment Q (Stone, IAEA, INDC(NDS)-0833, 2021). A site's number counts its element's sites in the structure's order."], "caution": "Some of these results are doubtful; see the notes after them.", "structure": {"cell": {"a": 4.294, "b": 5.07, "c": 19.785}, "sites": [["Ba", "2a", 0, 0, 0], ["Ba", "2a", 0, 0, 0.365], ["Ba", "2b", 0, 0.5, 0.6778], ["Ga", "2b", 0, 0.5, 0.2462], ["Ge", "2a", 0, 0, 0.5446], ["Ge", "2a", 0, 0, 0.8149], ["Ge", "2b", 0, 0.5, 0.1187]], "relaxed_in": "r²SCAN", "starting_structure": "a calculated one from the Alexandria database"}, "values": {"sites": {"Ba1": {"Vzz_1e21_V_per_m2": 1.86, "asymmetry": 0.32, "isotope": "137Ba", "quadrupole_coupling_size_MHz": 10.6, "highest_NQR_line_MHz": 5.4}, "Ba2": {"Vzz_1e21_V_per_m2": -2.08, "asymmetry": 0.42, "isotope": "137Ba", "quadrupole_coupling_size_MHz": 11.9, "highest_NQR_line_MHz": 6.11}, "Ba3": {"Vzz_1e21_V_per_m2": 3.66, "asymmetry": 0.18, "isotope": "137Ba", "quadrupole_coupling_size_MHz": 20.9, "highest_NQR_line_MHz": 10.5}, "Ga": {"Vzz_1e21_V_per_m2": -1.78, "asymmetry": 0.82, "Vzz_axis": "along a", "isotope": "69Ga", "quadrupole_coupling_size_MHz": 7.37, "highest_NQR_line_MHz": 4.07}, "Ge1": {"Vzz_1e21_V_per_m2": -12.1, "asymmetry": 0.67, "isotope": "73Ge", "quadrupole_coupling_size_MHz": 57.3, "highest_NQR_line_MHz": 9.19}, "Ge2": {"Vzz_1e21_V_per_m2": -5.97, "asymmetry": 0.64, "isotope": "73Ge", "quadrupole_coupling_size_MHz": 28.3, "highest_NQR_line_MHz": 4.55}, "Ge3": {"Vzz_1e21_V_per_m2": -9.39, "asymmetry": 0.6, "isotope": "73Ge", "quadrupole_coupling_size_MHz": 44.5, "highest_NQR_line_MHz": 7.2}}}, "ground_state": {"method": "r²SCAN", "program": "dft", "energy_above_hull_meV_per_atom": 12, "magnetic_order": "none"}, "notes_on_the_results": {"notes": ["By Löwdin's projections, Ga's p orbital along the axis of Vzz holds 0.70 electrons, and the two across it 0.73 each on average. These counts move charge from anions to cations, so they compare only between sites with like neighbours, and to about 0.03 electron. In our tests an imbalance of under 0.2 electron followed the gradient poorly.", "At Ba1, Ba2, Ba3, Ge1, Ge2 and Ge3, a coarser mesh of k-points may change the gradient by up to a quarter, or by 0.04 × 10²¹ V/m² where it is small.", "Where the asymmetry is near 1, Vzz's sign and axis say little."]}, "run_times": {"this_property": ["r²SCAN single point with electric field gradients, 2 runs (7 atoms): 17 s (1,125 k-points) and 36 s (2,160 k-points) on 16 vCPUs (AMD EPYC).", "r²SCAN single point (7 atoms, 480 k-points): 41 s on 4 vCPUs (AMD EPYC).", "Together these used 17 vCPU-minutes."]}}